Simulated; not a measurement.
{"series": "Core levels after adsorption of the compounds MCl5 on β-Si₃N₄(0001) with 6.0 NH₂ and 6.0 NH per nm²", "what_changes": "the central atom M", "about": "These values are gathered from the members' own records, and the series may have further members that aren't given here. A pair of members is compared in the methods that have both. The methods disagree on it if two put it in opposite orders, each by more than any stated margin, and it's otherwise too close to tell if one is within that margin. Signs are counted likewise. A percentage is null where the mean size is within the margin. Agreement between methods doesn't show that they're right.", "quantities": [{"quantity": "shift of the named atom's line from the free molecule's, in eV", "methods_and_checks": ["Plane-wave PAW DFT in VASP 6.6.1, as the difference of total energies with and without a core hole, corrected on a surface for the hole's periodic images. Each functional takes the same structure, which r²SCAN+rVV10 in our DFT code relaxed, mostly from a learned potential's proposal. Each element's binding energies are tied to one measured line, so the functionals' agreement on their size shows little, and it's their changes between members that test them. The runs have a frozen core, and on our test molecules r²SCAN's 2p shifts of Al, Si, P and S were on average 6 to 7% larger than all-electron PySCF's, by up to 0.6 eV, and some metals' were off by as large a share or more. A small shift whose initial- and final-state parts nearly cancel can be off by a larger one. A member with unlike atoms of an element gives the sort that its note names. Unless the quantity names an element, that atom can be of another element from one member to the next, as the one that binds comes first. Outside metals each face has its own zero, its vacuum level, so a change of binding energy between faces includes that of their potentials, and spectra wouldn't show it as it stands. Members can differ in their site and coverage, and their own records have the known errors."], "members": [{"member": "NbCl5", "note": "3d5/2 of Nb in NbCl5, bonded to 5 Cl, and to N of the surface; counted from free NbCl5's Nb bonded to 5 Cl; its own record has a doubt; its sort is unchecked against measurements. Its energy was slow to settle, probably as electrons drifted into a level that the hole pulls down, so every functional's value may include some or all of that transfer.", "r²SCAN": -4.16, "HSE06": -4.03, "PBEsol": -4.11}, {"member": "TaCl5", "note": "4f7/2 of Ta in TaCl5, bonded to 5 Cl, and to N of the surface; counted from free TaCl5's Ta bonded to 5 Cl; its own record has a doubt; its sort is unchecked against measurements. Its energy was slow to settle, probably as electrons drifted into a level that the hole pulls down, so every functional's value may include some or all of that transfer.", "r²SCAN": -3.95, "HSE06": -3.87, "PBEsol": -3.96}], "agreement": {"margin": 0.1, "all methods": {"on_each_member's_sign": {"agree": 2, "disagree": 0}, "on_each_pair's_order": {"agree": 1, "disagree": 0}}, "HSE06 against r²SCAN": {"on_each_member's_sign": {"agree": 2, "disagree": 0}, "on_each_pair's_order": {"agree": 1, "disagree": 0}, "mean_difference": 0.105, "mean_absolute_difference_as_percent_of_the_mean_size": 2.6, "mean_absolute_difference_in_changes_between_members_as_percent_of_their_mean_size": 23.8}, "PBEsol against r²SCAN": {"on_each_member's_sign": {"agree": 2, "disagree": 0}, "on_each_pair's_order": {"agree": 1, "disagree": 0}, "mean_difference": 0.02, "mean_absolute_difference_as_percent_of_the_mean_size": 0.7, "mean_absolute_difference_in_changes_between_members_as_percent_of_their_mean_size": 28.6}}}, {"quantity": "Cl 2p3/2 binding energy from the clean face's vacuum level, in eV", "methods_and_checks": ["Plane-wave PAW DFT in VASP 6.6.1, as the difference of total energies with and without a core hole, corrected on a surface for the hole's periodic images. Each functional takes the same structure, which r²SCAN+rVV10 in our DFT code relaxed, mostly from a learned potential's proposal. Each element's binding energies are tied to one measured line, so the functionals' agreement on their size shows little, and it's their changes between members that test them. The runs have a frozen core, and on our test molecules r²SCAN's 2p shifts of Al, Si, P and S were on average 6 to 7% larger than all-electron PySCF's, by up to 0.6 eV, and some metals' were off by as large a share or more. A small shift whose initial- and final-state parts nearly cancel can be off by a larger one. A member with unlike atoms of an element gives the sort that its note names. Unless the quantity names an element, that atom can be of another element from one member to the next, as the one that binds comes first. Outside metals each face has its own zero, its vacuum level, so a change of binding energy between faces includes that of their potentials, and spectra wouldn't show it as it stands. Members can differ in their site and coverage, and their own records have the known errors."], "members": [{"member": "NbCl5", "note": "2p3/2 of Cl in NbCl5, bonded to Nb; the mean of 4 at 201.86 and 1 at 202.36 in r²SCAN; its sort is unchecked against measurements", "r²SCAN": 201.96, "HSE06": 201.99, "PBEsol": 202.0}, {"member": "TaCl5", "note": "2p3/2 of Cl in TaCl5, bonded to Ta; the mean of 1 at 201.44 and 4 at 202.00 in r²SCAN; its sort is unchecked against measurements", "r²SCAN": 201.89, "HSE06": 201.9, "PBEsol": 201.93}], "agreement": {"margin": 0.1, "all methods": {"on_each_member's_sign": {"agree": 2, "disagree": 0}, "on_each_pair's_order": {"agree": 0, "disagree": 0, "too_close_to_tell": 1}}, "HSE06 against r²SCAN": {"on_each_member's_sign": {"agree": 2, "disagree": 0}, "on_each_pair's_order": {"agree": 0, "disagree": 0, "too_close_to_tell": 1}, "mean_difference": 0.02, "mean_absolute_difference_as_percent_of_the_mean_size": 0.0, "mean_absolute_difference_in_changes_between_members_as_percent_of_their_mean_size": null}, "PBEsol against r²SCAN": {"on_each_member's_sign": {"agree": 2, "disagree": 0}, "on_each_pair's_order": {"agree": 0, "disagree": 0, "too_close_to_tell": 1}, "mean_difference": 0.04, "mean_absolute_difference_as_percent_of_the_mean_size": 0.0, "mean_absolute_difference_in_changes_between_members_as_percent_of_their_mean_size": null}}}, {"quantity": "shift from the substrate's own line, of a surface atom that the species has changed, in eV", "methods_and_checks": ["Plane-wave PAW DFT in VASP 6.6.1, as the difference of total energies with and without a core hole, corrected on a surface for the hole's periodic images. Each functional takes the same structure, which r²SCAN+rVV10 in our DFT code relaxed, mostly from a learned potential's proposal. Each element's binding energies are tied to one measured line, so the functionals' agreement on their size shows little, and it's their changes between members that test them. The runs have a frozen core, and on our test molecules r²SCAN's 2p shifts of Al, Si, P and S were on average 6 to 7% larger than all-electron PySCF's, by up to 0.6 eV, and some metals' were off by as large a share or more. A small shift whose initial- and final-state parts nearly cancel can be off by a larger one. A member with unlike atoms of an element gives the sort that its note names. Unless the quantity names an element, that atom can be of another element from one member to the next, as the one that binds comes first. Outside metals each face has its own zero, its vacuum level, so a change of binding energy between faces includes that of their potentials, and spectra wouldn't show it as it stands. Members can differ in their site and coverage, and their own records have the known errors."], "members": [{"member": "NbCl5", "note": "1s of surface N bonded to H and Si, and to Nb of the species; its sort is unchecked against measurements", "r²SCAN": 0.07, "HSE06": 0.12, "PBEsol": 0.04}, {"member": "TaCl5", "note": "1s of surface N bonded to H and Si, and to Ta of the species; its sort is unchecked against measurements", "r²SCAN": 0.06, "HSE06": 0.09, "PBEsol": 0.03}], "agreement": {"margin": 0.1, "all methods": {"on_each_member's_sign": {"agree": 0, "disagree": 0, "too_close_to_tell": 2}, "on_each_pair's_order": {"agree": 0, "disagree": 0, "too_close_to_tell": 1}}, "HSE06 against r²SCAN": {"on_each_member's_sign": {"agree": 0, "disagree": 0, "too_close_to_tell": 2}, "on_each_pair's_order": {"agree": 0, "disagree": 0, "too_close_to_tell": 1}, "mean_difference": 0.04, "mean_absolute_difference_as_percent_of_the_mean_size": null, "mean_absolute_difference_in_changes_between_members_as_percent_of_their_mean_size": null}, "PBEsol against r²SCAN": {"on_each_member's_sign": {"agree": 0, "disagree": 0, "too_close_to_tell": 2}, "on_each_pair's_order": {"agree": 0, "disagree": 0, "too_close_to_tell": 1}, "mean_difference": -0.03, "mean_absolute_difference_as_percent_of_the_mean_size": null, "mean_absolute_difference_in_changes_between_members_as_percent_of_their_mean_size": null}}}]}